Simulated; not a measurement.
{"formula": "RbAg3TiSe4", "space_group": "P-43m", "property": "refractive index and optical absorption", "method": {"name": "r²SCAN+rVV10 by independent particles, moved to HSE06's gap, without excitons, local fields, phonons or spin–orbit coupling", "program": "dft", "known_error": "In our tests on 54 crystals with direct gaps over 1.2 eV, it missed the refractive index measured below the gap by 3% on average, while Abbe numbers were about a quarter too high, and absorption near the edge was often only half the measured."}, "notes": ["The onsets share the error of HSE06's gap. In our tests on nine compounds of Cu with an early transition metal, HSE06 was usually too wide, by 0.3 eV on average, and in two such oxides of Ag it was within 0.25.", "Coordinates of k are in the reciprocal axes of the conventional cell.", "The remaining notes are on the crystal's structure and ground state.", "r²SCAN+rVV10 puts Cu's and Ag's filled d levels too high, so such a compound's gap is typically 0.6 to 1.1 eV too narrow, and can close."], "caution": "Some of these results are doubtful; see the notes after them.", "values": {"refractive_index_at_long_wavelengths": 2.32, "electronic_permittivity": 5.4, "refractive_index_at_589_nm": 2.52, "abbe_number": null, "onset_of_direct_absorption_at_1_per_μm_eV": 2.86, "onset_above_band_gap_eV": 0.72, "onset_of_direct_absorption_at_10_per_μm_eV": 3.05, "direct_absorption_at_589_nm_per_μm": 0, "efficiency_of_an_ideal_solar_cell_0.5_μm_thick_by_direct_absorption_percent": 4.5}, "structure": {"cell": {"a": 6.421}, "sites": [["Rb", "1a", 0, 0, 0], ["Ag", "3c", 0, 0.5, 0.5], ["Ti", "1b", 0.5, 0.5, 0.5], ["Se", "4e", 0.2837, 0.2837, 0.2837]], "relaxed_in": "r²SCAN+rVV10", "starting_structure": "a calculated one, made by putting other elements into a structure from the Materials Project or the Crystallography Open Database and relaxing it with the learned potential PET-OMat"}, "ground_state": {"method": "r²SCAN+rVV10", "program": "dft", "energy_above_hull_meV_per_atom": 56, "magnetic_order": "none"}, "notes_on_the_results": {"notes": ["Every transition is moved up by 0.79 eV, which makes the least direct gap 2.77 eV, as in HSE06. The band gap in HSE06 is 2.14 eV, and without phonons nothing is absorbed between the two.", "The transition across r²SCAN+rVV10's least direct gap, at a point near k = (0.5, 0.5, 0.08), is forbidden or nearly so: its Kane energy 2|p|²/m is under 0.01 eV. The first transition at that point whose mean Kane energy is 1 eV or more lies 2.35 eV higher.", "Up to 10 eV, the mean ε₂, smoothed by 0.1 eV, has peaks of 5.9 at 3.8 eV, 7.7 at 4.5 eV, 6.5 at 5.2 eV and 6.6 at 7.8 eV.", "The index rises by 0.2153 from 656 to 486 nm, for an Abbe number of 7.1, which doesn't count, since with phonons the crystal would absorb some of that light across its indirect gap.", "Sunlight (AM1.5G) offers 11.7 mA/cm² above the band gap of 2.14 eV, of which a film 500 nm thick on a mirror, with no reflection at its front, absorbs 2.7 by direct transitions. With only the radiative loss of a perfect absorber with that gap, a film's efficiency would be 4.5%. With so indirect a gap a real film also absorbs with a phonon's help, as silicon does, and could be far more efficient."]}, "run_times": {"this_property": ["HSE06 single point with band energies (9 atoms, 54 k-points, bands at 3 k-points): 17 s on 16 vCPUs (Intel Xeon).", "r²SCAN+rVV10 single point with independent-particle optics (9 atoms, 54 k-points, 123 bands, k·p interpolation between the k-points): 37 s on 4 vCPUs (Intel Xeon).", "r²SCAN+rVV10 single point with independent-particle optics (9 atoms, 54 k-points, 1 k-point for the optics, 23 empty bands): 23 s on 4 vCPUs (Intel Xeon).", "Together these used 8.5 vCPU-minutes."]}}